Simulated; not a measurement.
{"formula": "GdNi2O4", "space_group": "Fd-3m", "property": "magnetic ground state among collinear orders", "method": {"name": "r²SCAN", "program": "dft", "known_error": "On oxides and halides that come out as metals without a U in our tests, it told rightly whether a magnet has a net moment or is an antiferromagnet in 25 of 44, and gave moments to 32 of 38 that have no magnetic order. Its competing phases and elements may have used any of our builds. Put on one zero, their energies agreed within 0.13 meV per atom in nine of ten, but about one magnetic run in fifty ended in another state."}, "notes": ["The moments are spins alone, and a site's is that within a sphere whose radius is about 0.4 of its atom's shortest bond.", "The polarisation is averaged over about 0.1 eV.", "Without a U, r²SCAN can turn an insulating oxide or halide with moments into a metal.", "r²SCAN can give a metal moments that are too large, or that the real one lacks, and can choose the wrong order."], "caution": "Some of these results are doubtful; see the notes after them.", "structure": {"origin_choice": 2, "cell": {"a": 8.68}, "sites": [["Gd", "8a", 0.125, 0.125, 0.125], ["Ni", "16d", 0.5, 0.5, 0.5], ["O", "32e", 0.2681, 0.2681, 0.2681]], "relaxed_in": "r²SCAN", "starting_structure": "a calculated one from the Open Quantum Materials Database"}, "values": {"magnetic_order": "ferromagnetic", "kind_of_order_is_decided_in_this_method": true, "net_moment_μB_per_formula_unit": 10.0, "magnetisation_T": 1.43, "site_moments_μB": {"Gd": 6.81, "Ni": 1.33}, "spin_polarisation_at_fermi_level_percent": 100, "whole_band_gap_of_the_insulating_spin_eV": 2.54, "list_of_orders": [{"order": "parallel spins", "energy_meV_per_magnetic_atom": 0}, {"order": "spins opposed in none of the Ni–Ni pairs at 3.07 Å, all of the Gd–Gd pairs at 3.76 Å and half of the Gd–Ni pairs at 3.60 Å", "energy_meV_per_magnetic_atom": 9.2}, {"order": "Gd opposed to Ni (spins opposed in none of the Ni–Ni pairs at 3.07 Å, none of the Gd–Gd pairs at 3.76 Å and all of the Gd–Ni pairs at 3.60 Å)", "energy_meV_per_magnetic_atom": 19.5}]}, "ground_state": {"method": "r²SCAN", "program": "dft", "energy_above_hull_meV_per_atom": 197}, "notes_on_the_results": {"notes": ["By their coarse meshes of k-points, the list's energies can be several meV off.", "Another structure of this formula, one built by analogy with a form of GdPd₂O₄, in space group I4_1/a, lies 174 meV per atom below the crystal.", "This is the lowest state found from seven collinear starts. The list's distances and energies, per Gd or Ni atom, are from rougher runs with fewer k-points, on the structure relaxed from parallel spins. With the full k-points, and relaxed only where that promised a gain, the best other state lies 9.7 meV per Gd or Ni atom higher. The list leaves out further states, from +30 up.", "It is a half-metal, with its gap in the minority spin."]}}